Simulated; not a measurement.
{"formula": "CsSrVSe4", "space_group": "P2_1/m", "property": "Bader charges", "method": {"name": "r²SCAN+rVV10, with Bader's analysis of the density", "program": "our DFT code", "known_error": "In our tests on over 100 crystals, our DFT code's and VASP's mean charges of an element differed by 0.01 e in the median, and by about 0.3 e at most, in perchlorates, where our DFT code's match a calculation with all the electrons."}, "notes": ["Sites are numbered by element in the order of the structure's list, and are given only where an element's atoms differ by 0.05 e or more.", "A Bader charge is not an oxidation state: in a salt it's usually smaller, and in an alloy it also counts how the atoms share the space.", "Our own script averages the atoms' charges, and gives any maximum of the density on a bond between two like atoms of a non-metal or metalloid to those atoms.", "The remaining notes are on the crystal's structure and ground state.", "The gap in r²SCAN+rVV10 is typically 20 to 30% too narrow, by our tests."], "structure": {"cell": {"a": 6.677, "b": 7.067, "c": 9.96, "beta": 110.24}, "sites": [["Cs", "2e", 0.1964, 0.25, 0.42], ["Sr", "2e", 0.2799, 0.25, 0.9661], ["V", "2e", 0.6824, 0.25, 0.8113], ["Se", "2e", 0.8723, 0.25, 0.0493], ["Se", "2e", 0.893, 0.25, 0.676], ["Se", "4f", 0.4625, 0.5058, 0.7616]], "relaxed_in": "r²SCAN+rVV10", "starting_structure": "a calculated one from the Alexandria database"}, "values": {"mean_charges_e": {"Cs": 0.82, "Sr": 1.53, "V": 1.42, "Se": -0.94}, "charges_of_unlike_sites_e": {"Se1": -0.98, "Se2": -0.92, "Se3": -0.93}, "mean_basin_volumes_Å3": {"Cs": 38.5, "Sr": 19.6, "V": 10.5, "Se": 38.0}}, "ground_state": {"method": "r²SCAN+rVV10", "program": "our DFT code", "energy_above_hull_meV_per_atom": 0, "magnetic_order": "none"}, "run_times": {"this_property": ["Our DFT code, r²SCAN+rVV10 single point with Bader charges (14 atoms, 90 k-points): 25 s on 16 vCPUs (Intel Xeon)."]}}